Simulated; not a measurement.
{"formula": "Na3Mn2US6", "space_group": "C2/m", "property": "orbital make-up of the electronic states", "method": {"name": "r²SCAN, with Löwdin's projections of the states", "program": "our DFT code", "known_error": "In our tests on 61 crystals, our DFT code and VASP agreed within 0.05 eV on a centre and 1 point on a share nine times in ten, but another choice of orbitals often changes a share by 10 to 60% of itself, and typically moves a centre by 0.1 eV, or by 0.3 for an early metal's d and 0.7 for a metal's p."}, "notes": ["Our DFT code projects the states on free atoms' orbitals, made orthogonal by Löwdin's method, and our own script averages over energy, so counts and shares are approximate.", "A shell's centre is the mean energy of the middle 80% of its filled states, over all its element's atoms, and its marks are the means around their 10% and 90% points. Its count includes its share of the bonds, so a formally empty shell has one too.", "Energies are from the valence-band top, and states are counted down to −12 eV, or −17 for U 6d and S 3p. A shell may have gaps between its marks, so its centre is a mean and needn't be a level. Weight in a distant band can pull a mark far out, and the centre too.", "In reality the 5f states of U are much changed by spin–orbit coupling and by correlation, which are left out, so their figures are only a rough guide.", "The shares of the highest filled and the lowest empty state are means over any states that are degenerate with them. Those within 0.3 eV can differ, since a flatter band nearby can outweigh that state.", "The rest of the states lies in shells that aren't named, such as most elements' outer s, or in no orbital, as between the atoms. Most metals' empty p shells aren't projected on, so their neighbours' counts and shares take in part of that weight.", "The d shell of U is wide enough to take in part of the neighbours' states, so its weight in the filled states can be too high.", "The remaining notes are on the crystal's structure and ground state.", "A partly filled 5f shell has several states in r²SCAN, and a calculation can end in one that is up to 0.1 eV per atom above the lowest, with another gap and another ranking of the magnetic orders.", "The ground state's moments on uranium are the spins alone, without the orbital moments that spin–orbit coupling brings. The real moments on uranium, and their order, may be quite different, or they may vanish.", "r²SCAN puts the filled 5f levels of uranium too high and the empty ones too low, so the real gap may be much wider than r²SCAN's.", "With spin–orbit coupling a gap in r²SCAN is usually too narrow, so it needn't be nearer the real one than the gap without.", "r²SCAN can choose the wrong magnetic order, or give one to a crystal that really has none."], "caution": "The crystal's structure or ground state is in some doubt; see the notes after the results.", "structure": {"cell": {"a": 6.548, "b": 11.342, "c": 6.959, "beta": 108.25}, "sites": [["Na", "2a", 0, 0, 0], ["Na", "4g", 0, 0.3325, 0], ["Mn", "4h", 0, 0.1666, 0.5], ["U", "2d", 0, 0.5, 0.5], ["S", "4i", 0.2381, 0, 0.7194], ["S", "8j", 0.2407, 0.3324, 0.7198]], "relaxed_in": "r²SCAN", "starting_structure": "a calculated one from the Alexandria database"}, "values": {"filled_shells": {"Mn 3d": {"electrons_per_atom": 5.3, "centre_eV": -2.57, "lower_mark_eV": -3.8, "upper_mark_eV": -0.6}, "U 6d": {"electrons_per_atom": 2.6, "centre_eV": null, "lower_mark_eV": null, "upper_mark_eV": -2.1}, "U 5f": {"electrons_per_atom": 2.9, "centre_eV": -1.06, "lower_mark_eV": -2.7, "upper_mark_eV": -0.2}, "S 3p": {"electrons_per_atom": 4.9, "centre_eV": -2.51, "lower_mark_eV": -4.1, "upper_mark_eV": -0.9}}, "shares_within_0.3_eV_of_the_valence_band_top_percent": {"S 3p": 46, "Mn 3d": 27, "U 5f": 23, "U 6d": 1, "the rest": 3}, "shares_within_0.3_eV_of_the_conduction_band_bottom_percent": {"U 5f": 70, "S 3p": 20, "Mn 3d": 5, "the rest": 5}, "shares_of_the_highest_filled_state_percent": {"S 3p": 59, "Mn 3d": 30, "U 5f": 7, "U 6d": 1, "the rest": 2}, "shares_of_the_lowest_empty_state_percent": {"U 5f": 78, "S 3p": 14, "the rest": 8}, "other_spins_edge_below_the_valence_band_top_eV": 0.0, "other_spins_edge_above_the_conduction_band_bottom_eV": 0.34, "top_and_bottom_have_opposite_spins": true}, "ground_state": {"method": "r²SCAN", "program": "our DFT code", "energy_above_hull_meV_per_atom": 0, "magnetic_order": "ferrimagnetic", "kind_of_order_is_decided_in_this_method": false}, "notes_on_the_results": {"notes": ["Part of U 6d lies far down, among the s bands, which pull its lower mark down to −12.4 eV, and can pull its centre too, which comes out at −5.09 eV, so neither is given as a value.", "The remaining notes are on the crystal's structure and ground state.", "The magnetic order is undecided, since the lowest states are too close to rank with confidence.", "The gap depends on the order: in r²SCAN and on the same k-points, another state, with opposed spins and no net moment, has a gap that is 0.05 eV wider."]}, "run_times": {"this_property": ["Our DFT code, r²SCAN single point with density of states (12 atoms, 100 k-points, 900-point k-mesh for the density of states, spin-polarised): 2.6 min on 16 vCPUs (Intel Xeon)."]}}